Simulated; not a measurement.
{"title": "On GaN(0001), with three F for every four top Ga atoms, one Ga atom takes 2 OCH₃ in exchange for the surface's halide", "sort": "ligand exchange", "process": "A model of a step in thermal atomic layer etching. Materials and reagents are varied systematically, so this pair needn't be a known or workable etch.", "surface": "GaN(0001), with three F for every four top Ga atoms. The reacting atom is one of the top Ga atoms, chosen for its bonds to F. It starts with 3 N and 3 F as neighbours, of which no F is terminal.", "notation": "Each energy is that of its equation's right side less the left, so it's negative where energy is released. What isn't in square brackets is a gas.", "series": [{"series": "On fluorides and fluorinated surfaces, a metal atom takes 2 OCH₃ in exchange for the surface's halide", "what_changes": "the surface", "here": "GaN(0001), with three F for every four top Ga atoms"}, {"series": "On GaN(0001), with three F for every four top Ga atoms, one Ga atom takes 2 of an anionic ligand in exchange for the surface's halide", "what_changes": "the ligand", "here": "OCH₃"}, {"series": "On GaN(0001), with three F for every four top Ga atoms, one Ga atom takes one OCH₃ after another", "what_changes": "their number", "here": 2}], "method": {"slab": "The slab was cut from the bulk crystal, with 4 bilayers, and H on three in four of the back's N atoms, which fills its bands. The lowest 2 bilayers and those H are held. A search with a learned potential then led to a lower form of its top, which DFT confirmed and relaxed. For this record DFT relaxed all but the 76 held atoms of the slab's 152 (Ga₆₄N₆₄H₁₂F₁₂), in a periodic cell of 12.71 by 12.71 Å at 120° (1.40 nm²) that is 30 Å high.", "dft": "Plane-wave PAW DFT in our DFT code, with a cutoff of 570 eV (around which the plane waves fade out), the Γ point alone, Gaussian smearing of 0.02 eV and a dipole correction. Each gas is one molecule in a box, at the same cutoff. Structures were converged on r²SCAN+rVV10's own forces, to 0.03 eV/Å unless a doubt says otherwise, by our optimiser, in which a learned potential only chooses the next point. Each energy is then a single point with a search for lower electronic states, magnetic ones included. The values in HSE06-D3(BJ), rev-vdW-DF2, RPBE and ωB97M-V are such single points on r²SCAN+rVV10's structures, and not those methods' own minima or saddles. RPBE has no dispersion term, so can put a state that dispersion binds, as it does a large adsorbed molecule, far too high.", "search": "Each changed surface was searched with the potential PET-MAD-S 1.6, learned from r²SCAN without spin, with D3(BJ) added, in 144 to 432 relaxations from random starts, short hot dynamics, ligands placed anew and hops of anions. Only forms in which every ligand is whole and bonded to the reacting atom, and no other metal atom has moved by over 1.6 Å, were counted. Those counts include a deeper search, from new starts and with more moves of anions, for the surface with 2 OCH₃ on its Ga atom and 2 F fewer. Molecules' shapes and spins were searched with the learned potential OrbMol-v2. DFT relaxed the lowest one or few of each, and its own lowest is given. A lower form may exist."}, "known_errors": ["This sort missed our check against the temperatures at which chlorosilanes and TiCl₄ begin to etch fluoride powders, which tests only an order. Over 17 cases, the energy of an atom's whole removal from one flat face in r²SCAN+rVV10 put 28 of 38 like pairs (74%) in the measured order, where the mark was 75% and chance gives 50%. Those cases rest on seven slabs, and no other ligand or sort of surface was tested.", "A search with twice the effort and another seed led DFT to a form of one of the changed surfaces over 0.1 eV lower in 11 of 46 repeated cases (by up to 1.33 eV). Those repeats were made without any deeper search. On halides, slabs with 1.5 to 2.1 times the atoms changed 12 cases' energies by 0.076 eV on average (2.1% of their mean size), and by at most 0.22. VASP, on the same structures and where it found the same total moments, changed 26 cases' energies by 0.035 eV on average (1.3% of their mean size), and by at most 0.18. A finer k-mesh changed 24 cases' energies by 0.007 eV on average (0.2% of their mean size), and by at most 0.08.", "With two or more ligands on the atom, one search alone can miss a far lower form. ", "Molecules and crystals passed our check of the changes between like cases, against measured or tabulated enthalpies, which include the vibrations that these energies lack. r²SCAN+rVV10's mean errors, with their shares of the enthalpies' mean size, were 0.17 eV (5%) for 19 sublimations of halides, 0.10 eV (9%) for 13 gaseous dimers and adducts, 0.31 eV (33%) for 9 gas reactions that each exchange two to four F for Cl (half of it from InF₃ alone) and 0.33 eV (35%) for 4 reactions that form gaseous acetylacetonates. In the first two groups its values mostly lie above the enthalpies. On r²SCAN+rVV10's structures the four shares were 4, 8, 50 and 52% in HSE06-D3(BJ); 11, 10, 39 and 46% in rev-vdW-DF2; 43, 42, 41 and 53% in RPBE; 4, 5, 35 and 24% in ωB97M-V.", "Energies are electronic ones, extrapolated to no smearing, with no zero-point, thermal or entropy terms and no spin–orbit coupling. They hold for this slab and coverage, and the slab's size wasn't varied for this case.", "These are differences between minima. No barrier was calculated, nor any decomposition of the ligands, and each gas is the one written molecule, though some would condense or form larger ones."], "doubts": ["The slab is undoped, so the field of the crystal's spontaneous polarisation isn't screened by carriers."], "values": [{"quantity": "energy to take up the last ligand from its acid", "definition": "[the surface with 1 OCH₃ on its Ga atom and 1 F fewer] + CH₃OH → [the surface with 2 OCH₃ on its Ga atom and 2 F fewer] + HF", "eV": {"r²SCAN+rVV10": -0.16, "HSE06-D3(BJ)": -0.23, "rev-vdW-DF2": -0.21, "RPBE": 0.13, "ωB97M-V": -0.19}, "agreement": "The 4 methods with dispersion agree on the sign, and span 0.07 eV, or 44% of r²SCAN+rVV10's value. RPBE, without dispersion, has the opposite sign to r²SCAN+rVV10."}, {"quantity": "energy to take up the last ligand from another reagent", "definition": "[the surface with 1 OCH₃ on its Ga atom and 1 F fewer] + Si(CH₃)₃(OCH₃) → [the surface with 2 OCH₃ on its Ga atom and 2 F fewer] + SiF(CH₃)₃", "eV": {"r²SCAN+rVV10": -0.7, "HSE06-D3(BJ)": -0.74, "rev-vdW-DF2": -0.71, "RPBE": -0.48, "ωB97M-V": -0.7}, "agreement": "The 4 methods with dispersion agree on the sign, and span 0.04 eV, or 6% of r²SCAN+rVV10's value. RPBE, without dispersion, has the same sign as r²SCAN+rVV10."}], "notes": ["With 1 OCH₃, 1 of the surface's own F has gone to a new site, and that state's energy includes this, on which the methods can differ much.", "With 2 OCH₃, 1 of the surface's own F has gone to a new site, and that state's energy includes this, on which the methods can differ much."], "states": {"about": "All of these are r²SCAN+rVV10's, unless a key names another method. An atom's number is its place in the cell, and a bonded neighbour is any atom within about 1.3 times the sum of the covalent radii. A slab's gap and edges are those of the whole thin slab at its k-points, surface states and underside included, so they aren't the material's own. The dipole is the whole cell's, and is positive where its positive end is on top. Numbers differ from state to state. Positions are those of the reacting atom, its ligands and their bonded neighbours, or of the atoms around a vacancy, with the vacuum along +z.", "each": [{"state": "the starting surface", "formula": "Ga₆₄N₆₄H₁₂F₁₂", "bonded_neighbours_Å": {"Ga127": "N107 1.98, N111 1.98, N100 1.99, F144 2.08, F147 2.12, F151 2.23"}, "bonds_that_tie_it_to_the_surface_Å": {"Ga127": [1.98, 1.98, 1.99, 2.08, 2.12, 2.23]}, "bader_charges_e": {"Ga127": 1.9}, "gap_eV": {"r²SCAN+rVV10": 2.46, "HSE06-D3(BJ)": 3.31}, "band_edges_from_the_vacuum_eV": {"r²SCAN+rVV10": {"highest_filled": -8.17, "lowest_empty": -5.71}, "HSE06-D3(BJ)": {"highest_filled": -8.77, "lowest_empty": -5.46}}, "dipole_e_Å": -3.0, "positions_Å": "N100 4.76 9.99 14.63; N107 3.06 7.34 14.71; N111 1.66 10.11 14.63; Ga127 3.17 9.15 15.49; F144 3.44 10.85 16.66; F147 4.53 8.06 16.69; F151 1.40 8.51 16.68"}, {"state": "the surface with 1 OCH₃ on its Ga atom and 1 F fewer", "formula": "Ga₆₄CH₁₅N₆₄OF₁₁", "other_starts_relaxed_by_dft_lie_higher_by_eV": [0.01, 0.01, 0.03], "bonded_neighbours_Å": {"Ga127": "N111 1.98, N100 1.99, N107 1.99, F150 2.12, F146 2.13, O152 2.18"}, "bonds_that_tie_it_to_the_surface_Å": {"Ga127": [1.98, 1.99, 1.99, 2.12, 2.13]}, "ligands'_bonds_to_metal_atoms_Å": ["OCH₃: O152–Ga120 2.06, O152–Ga121 2.21, O152–Ga127 2.18"], "rise_from_its_starting_place_Å": 0.0, "bader_charges_e": {"Ga127": 1.89, "O152": -1.21, "sum over the ligands": -0.6}, "gap_eV": {"r²SCAN+rVV10": 2.45, "HSE06-D3(BJ)": 3.3}, "dipole_e_Å": -2.84}, {"state": "the surface with 2 OCH₃ on its Ga atom and 2 F fewer", "formula": "Ga₆₄C₂H₁₈N₆₄O₂F₁₀", "other_starts_relaxed_by_dft_lie_higher_by_eV": [0.0, 0.0], "bonded_neighbours_Å": {"Ga127": "N107 1.97, N111 1.97, N100 1.97, F146 2.00, O156 2.26"}, "bonds_that_tie_it_to_the_surface_Å": {"Ga127": [1.97, 1.97, 1.97, 2.0]}, "ligands'_bonds_to_metal_atoms_Å": ["OCH₃: O151–Ga120 2.08, O151–Ga121 2.07, O151–Ga127 2.39", "OCH₃: O156–Ga115 2.16, O156–Ga117 2.06, O156–Ga127 2.26"], "rise_from_its_starting_place_Å": -0.04, "bader_charges_e": {"Ga127": 1.86, "O151": -1.21, "O156": -1.21, "sum over the ligands": -1.22}, "gap_eV": {"r²SCAN+rVV10": 2.44, "HSE06-D3(BJ)": 3.29}, "band_edges_from_the_vacuum_eV": {"r²SCAN+rVV10": {"highest_filled": -7.55, "lowest_empty": -5.12}, "HSE06-D3(BJ)": {"highest_filled": -8.16, "lowest_empty": -4.87}}, "dipole_e_Å": -2.53, "positions_Å": "N100 4.72 10.12 14.62; N107 3.19 7.39 14.62; N111 1.64 10.08 14.67; Ga115 0.12 9.17 15.39; Ga117 1.64 6.58 15.36; Ga120 4.65 11.88 15.32; Ga121 1.72 11.86 15.33; Ga127 3.21 9.17 15.45; F146 4.64 8.56 16.70; O151 3.19 11.23 16.65; C152 3.24 11.37 18.09; H153 4.02 10.71 18.47; H154 3.45 12.41 18.35; H155 2.27 11.09 18.51; O156 1.57 8.18 16.65; C157 1.52 8.05 18.10; H158 0.68 7.40 18.37; H159 2.46 7.63 18.44; H160 1.36 9.03 18.53"}, {"state": "CH₃OH", "formula": "CH₄O", "bonded_neighbours_Å": {"H1": "O2 0.96"}, "bader_charges_e": {"H1": 0.56, "O2": -1.11}}, {"state": "HF", "formula": "HF", "bonded_neighbours_Å": {"H1": "F2 0.92"}, "bader_charges_e": {"H1": 0.72, "F2": -0.72}}, {"state": "Si(CH₃)₃(OCH₃)", "formula": "SiC₄H₁₂O", "bonded_neighbours_Å": {"Si1": "O14 1.65, C6 1.86, C10 1.87, C2 1.87"}, "bader_charges_e": {"Si1": 3.05, "C10": -0.73, "O14": -1.42}}, {"state": "SiF(CH₃)₃", "formula": "SiC₃H₉F", "bonded_neighbours_Å": {"Si1": "F2 1.61, C11 1.86, C3 1.86, C7 1.86"}, "bader_charges_e": {"Si1": 3.06, "F2": -0.88, "C11": -0.75}}]}, "run_times": ["r²SCAN+rVV10 relaxation in our DFT code, with the learned potential PET-MAD choosing the steps, 9 runs (152 to 160 atoms): 86 to 409 s each on 16 vCPUs (AMD EPYC, AMD EPYC 9755, Intel Xeon).", "r²SCAN+rVV10 single point in our DFT code, with a search for lower electronic states, 9 runs (152 to 160 atoms): 97 to 176 s each on 16 vCPUs (AMD EPYC, AMD EPYC 9755, Intel Xeon).", "search for low forms with the learned potential PET-MAD and D3(BJ), 4 runs (152 to 160 atoms): 1,867 to 3,338 s each on 16 vCPUs (AMD EPYC, Intel Xeon).", "rev-vdW-DF2 single point in our DFT code, with a search for lower electronic states, 3 runs (152 to 160 atoms): 75 to 170 s each on 16 vCPUs (AMD EPYC, Intel Xeon).", "RPBE single point in our DFT code, with a search for lower electronic states, 3 runs (152 to 160 atoms): 50 to 164 s each on 16 vCPUs (AMD EPYC, Intel Xeon).", "HSE06-D3(BJ) single point in our DFT code, with a search for lower electronic states (152 atoms): 371 s on 16 vCPUs (AMD EPYC).", "ωB97M-V single point in our DFT code, with a search for lower electronic states (152 atoms): 1,435 s on 16 vCPUs (Intel Xeon).", "HSE06-D3(BJ) single point in our DFT code, with a search for lower electronic states, 2 runs (156 to 160 atoms): 20 to 23 s each on one H100.", "ωB97M-V single point in our DFT code, with a search for lower electronic states, 2 runs (156 to 160 atoms): 44 to 52 s each on one H100.", "search for a molecule's low forms with the learned potential OrbMol-v2, 4 runs (2 to 18 atoms): 9 to 34 s each on 8 vCPUs (AMD EPYC, Intel Xeon).", "r²SCAN+rVV10 relaxation of a molecule in our DFT code, with the learned potential OrbMol-v2 choosing the steps, 4 runs (2 to 18 atoms): 12 to 24 s each on 16 vCPUs (AMD EPYC).", "r²SCAN+rVV10 single point of a molecule in our DFT code, with a search for lower electronic states, 4 runs (2 to 18 atoms): 32 to 57 s each on 8 vCPUs (AMD EPYC).", "rev-vdW-DF2 single point of a molecule in our DFT code, with a search for lower electronic states, 4 runs (2 to 18 atoms): 18 to 36 s each on 8 vCPUs (AMD EPYC).", "RPBE single point of a molecule in our DFT code, with a search for lower electronic states, 4 runs (2 to 18 atoms): 9 to 18 s each on 8 vCPUs (AMD EPYC).", "HSE06-D3(BJ) single point of a molecule in our DFT code, with a search for lower electronic states, 3 runs (2 to 14 atoms): 19 to 38 s each on 8 vCPUs (AMD EPYC).", "ωB97M-V single point of a molecule in our DFT code, with a search for lower electronic states, 2 runs (2 to 6 atoms): 66 to 80 s each on 8 vCPUs (AMD EPYC).", "HSE06-D3(BJ) single point of a molecule in our DFT code, with a search for lower electronic states (18 atoms): 10 s on one H200.", "ωB97M-V single point of a molecule in our DFT code, with a search for lower electronic states, 2 runs (14 to 18 atoms): 18 to 20 s each on one H200.", "a run of our DFT code that needed more memory (14 atoms): 55 s on 8 vCPUs (AMD EPYC)."]}